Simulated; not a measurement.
{"formula": "NiCoPuO6", "space_group": "P-31c", "property": "magnetic ground state among collinear orders", "method": {"name": "r²SCAN+U (U = 2.4 eV on Ni, 2.3 eV on Co and 1 eV on Pu)", "program": "dft", "known_error": "On oxides and halides with a U in our tests, it told rightly whether a magnet has a net moment or is an antiferromagnet in 158 of 184, missed measured ordered moments by 0.3 μB on average, and gave an order to 10 of 11 that really have none."}, "notes": ["The moments are spins alone, and a site's is that within a sphere whose radius is about 0.4 of its atom's shortest bond.", "The values with spin–orbit coupling rest on a further run, with no atom moved and the spins started along c. All the others leave it out. A small change in an actinide's spin doesn't show that the coupling matters little.", "The moments on plutonium are the spins alone, without the orbital moment, which opposes the spin and is usually as large or larger. The real moments on plutonium, and their order, may be quite different, or they may vanish.", "In our tests on oxides, the gap in r²SCAN with a U missed measured ones by 0.5 eV on average, and was about as often too wide as too narrow.", "With spin–orbit coupling a gap in r²SCAN+U is usually too narrow, so it needn't be nearer the real one than the gap without."], "caution": "Some of these results are doubtful; see the notes after them.", "values": {"magnetic_order": "ferromagnetic", "kind_of_order_is_decided_in_this_method": true, "net_moment_μB_per_formula_unit": 3.0, "magnetisation_T": 0.36, "site_moments_μB": {"Ni": 1.68, "Co": 0.04, "Pu": 1.39, "O": -0.07}, "with_spin_orbit": {"sizes_of_spin_moments_μB": {"Ni": 1.68, "Pu": 1.24}, "net_spin_moment_μB_per_formula_unit": 2.94}, "without_it_on_the_same_k_points": {"sizes_of_spin_moments_μB": {"Ni": 1.68, "Pu": 1.39}, "net_spin_moment_μB_per_formula_unit": 3.0}, "list_of_orders": [{"order": "parallel spins", "energy_meV_per_magnetic_atom": 0}, {"order": "spins opposed in half of the Ni–Pu pairs at 3.65 Å and none of the Ni–Ni pairs at 4.99 Å", "energy_meV_per_magnetic_atom": 6.0}, {"order": "spins opposed in 1/3 of the Ni–Pu pairs at 3.65 Å and 2/3 of the Ni–Ni pairs at 4.99 Å", "energy_meV_per_magnetic_atom": 8.3}, {"order": "Ni opposed to Pu (spins opposed in all of the Ni–Pu pairs at 3.65 Å and none of the Ni–Ni pairs at 4.99 Å)", "energy_meV_per_magnetic_atom": 28}]}, "structure": {"cell": {"a": 4.994, "c": 8.926}, "sites": [["Ni", "2b", 0, 0, 0], ["Co", "2c", "1/3", "2/3", 0.25], ["Pu", "2d", "2/3", "1/3", 0.25], ["O", "12i", 0.0155, 0.3503, 0.131]], "relaxed_in": "r²SCAN+U (U = 2.4 eV on Ni, 2.3 eV on Co and 1 eV on Pu)", "starting_structure": "a calculated one from the Alexandria database"}, "ground_state": {"method": "r²SCAN+U", "program": "dft", "energy_above_hull_meV_per_atom": 168}, "notes_on_the_results": {"notes": ["By their coarse meshes of k-points, the list's energies can be several meV off.", "This is the lowest state found from 12 collinear starts. The list's distances and energies, per Ni or Pu atom, are from rougher runs with fewer k-points, on the structure relaxed from parallel spins. With the full k-points, and relaxed only where that promised a gain, the best other state lies 6.0 meV per Ni or Pu atom higher. The gap depends on the magnetic order: on the k-points of the final runs in r²SCAN+U, an order with opposed spins at +6.0 meV per Ni or Pu atom has a gap about 0.4 eV wider than the given order's. The list leaves out further states, from +11.1 up.", "The electrons with a U may settle in several states, and this is the lowest that a search found in this cell. A run that starts from free atoms' orbitals, with high parallel spins, ends instead in a metal. That lies 99 meV per atom above the lowest state that a search of the orbitals finds, with both on a starting guess that a learned potential had relaxed and DFT hadn't."]}}